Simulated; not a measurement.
{"subject": "Segregation of F as an interstitial to the coincidence interface of Si-terminated CoSi2(111) with bcc Ta(110)", "series": ["Guests as interstitials at the coincidence interface of Si-terminated CoSi2(111) with bcc Ta(110), in which the guest changes", "F as an interstitial at the interfaces of CoSi2 (fluorite), in which the other material or the faces that meet changes"], "method": "Plane-wave PAW r²SCAN, at a cutoff of 570 eV, with no spin–orbit coupling, zero-point energy or entropy. The periodic cell has 184 sites and one guest for every 1.22 nm² of the interface, 9.9 Å from its images. Its size is fixed, and its second interface, whose atoms are held, is 12.5 Å away across the CoSi2. The learned potential PET-MAD proposed forms at the interface from 66 starts. r²SCAN relaxed 6 of those forms, mostly the likeliest to be lowest. The perfect crystal, in a cell of 96 sites, was searched likewise. The potential also started the guest on the host's sites, with that atom pushed into a hole or onto the face, and in further holes. Forms that DFT found lower from those are included. Throughout, the perfect crystal included, the guest is an added atom. It may prefer another sort of site, which isn't compared here. A guest beside a vacancy wasn't tried, and a large one may lie lower there. Nor was it tried on the sites of the Ta or inside that, where it may lie lower. Relaxations ran to 0.015 eV/Å, looser than the program's default, on 4 k-points with a Gaussian smearing of 0.25 eV. Each energy is a single point on 23 k-points, at a smearing of 0.15 eV, with a search for lower electronic states, extrapolated to no smearing. In those the program solves a few k-points and interpolates to the rest, which isn't its default, and the search's trials take a coarser mesh. The other cells' meshes are about as dense. The other methods are such single points on r²SCAN's lowest structures, scaled to their own volume of CoSi2: PBEsol (510 eV, lengths × 0.9993) and RPBE (510 eV, lengths × 1.0144). Neighbours are an element's atoms up to 1.25 times as far as its nearest. A segregation energy is a form's energy less that of the guest's lowest form in the perfect crystal, so a negative one means that the interface binds it. The perfect crystal's lowest form was also relaxed in r²SCAN in a cell of 324 sites. That changes its lowest energy by -0.10 eV in r²SCAN, and the segregation energies count from there. PBEsol and RPBE take r²SCAN's change. Whether the guest would dissolve or precipitate isn't tested.", "known_errors": "In our tests on 6 cases at interfaces, twice the area moved the lowest segregation energy by 0.04 eV on average (8% of the mean size, and at most 0.11 eV), and the change in the work of separation by 0.07 eV on average (8% of the mean size, and at most 0.18 eV). Harder searches on other potentials found a form over 0.05 eV lower, in the bulk or at the interface, in none of 20 random cases, and on the faces in 4 of 20. None of those tests had a compound wire or SiO2. An added guest in a conducting compound has many forms. ", "lab_check": "Too few measurements could be compared to pass or fail our segregation energies at interfaces. Against the only one, a loosely measured enthalpy at Al's interface with Al₂O₃, r²SCAN bound the guest too weakly, by 57% of the measured size.", "clean_interface": {"method": "r²SCAN", "surface_cells_of_wire_and_partner": [5, 8], "angle_between_their_shortest_lattice_vectors_deg": 24.7, "wire_strain_percent": 0, "partner_principal_strains_percent": [0.5, -1.5], "wire_thickness_A": 12.5, "partner_thickness_A": 9.2, "wire_atoms_in_a_full_layer": 30, "wire_atoms_added_at_the_interface": 0, "wires_outer_layers": [{"atoms": 30, "spacing_from_the_partners_first_layer_A": 2.74}], "pairs_across_the_interface": {"Co-Ta": {"shortest_A": 2.75, "within_3.55_A": {"pairs_per_nm2": 21.3, "mean_A": 3.1}}, "Si-Ta": {"shortest_A": 2.46, "within_3.37_A": {"pairs_per_nm2": 26.2, "mean_A": 2.78}}}, "a_layer_of_the_wire": "It has 3 planes, over which its values are means. The outermost plane is 2.08 Å from the partner's first layer.", "work_of_separation_J_m2": 3.91, "work_of_parting_one_layer_within_the_wire_J_m2": 3.05, "found_by": "learned potentials' searches over translations and the number of the wire's formula units, with the lowest forms relaxed in r²SCAN. The orientation and termination were chosen, and the interface was kept sharp."}, "in_the_perfect_crystal": [{"form": "near a site of Co, whose atom it has pushed into a hole", "r²SCAN": {"site_without_the_guest": {"neighbours": "8 Si at a mean 2.30 Å", "Voronoi_volume_A3": 10.6}, "guest_to_the_pushed_atom_A": 3.18, "guest_off_that_site_A": 0.95, "guest_to_neighbours_A": {"Si": [1.85, 1.86]}, "guest_Voronoi_volume_A3": 13.8, "largest_move_of_the_host_but_for_the_pushed_atom_A": 0.26, "guest_Bader_charge_e": -0.99}}, {"form": "interstitial", "r²SCAN": {"nearest_site_of_the_clean_cell_A": 1.36, "guest_to_neighbours_A": {"Si": [1.79, 1.79], "Co": [1.9]}, "guest_Voronoi_volume_A3": 11.8, "largest_move_of_the_host_A": 0.53, "guest_Bader_charge_e": -0.97, "above_the_lowest_eV": 1.11}}], "at_the_interface": [{"form": "interstitial, 1.1 Å from the plane, towards the Ta", "such_places_per_nm2": 1.63, "r²SCAN": {"nearest_site_of_the_clean_cell_A": 1.55, "guest_to_neighbours_A": {"Ta": [2.05, 2.1, 2.31, 2.32, 2.39], "Si": [2.82, 3.16, 3.44]}, "guest_Voronoi_volume_A3": 12.5, "largest_move_of_the_host_A": 0.5, "guest_Bader_charge_e": -0.86, "segregation_energy_eV": -1.15}}, {"form": "interstitial, 1.2 Å from the plane, towards the Ta", "such_places_per_nm2": 1.63, "r²SCAN": {"nearest_site_of_the_clean_cell_A": 1.51, "guest_to_neighbours_A": {"Ta": [2.04, 2.09, 2.29, 2.31, 2.44]}, "guest_Voronoi_volume_A3": 12.5, "largest_move_of_the_host_A": 0.55, "guest_Bader_charge_e": -0.86, "segregation_energy_eV": -1.06}}, {"form": "interstitial, 0.2 Å from the plane, towards the Ta", "such_places_per_nm2": 1.63, "r²SCAN": {"nearest_site_of_the_clean_cell_A": 1.66, "guest_to_neighbours_A": {"Ta": [2.02, 2.05, 2.16], "Si": [2.43, 2.56, 2.72, 2.98], "Co": [2.64, 3.02, 3.09]}, "guest_Voronoi_volume_A3": 11.6, "largest_move_of_the_host_A": 0.38, "guest_Bader_charge_e": -0.83, "segregation_energy_eV": -0.94}}, {"form": "interstitial, 0.2 Å from the plane, towards the Ta", "such_places_per_nm2": 1.63, "r²SCAN": {"nearest_site_of_the_clean_cell_A": 1.64, "guest_to_neighbours_A": {"Ta": [2.01, 2.05, 2.16], "Si": [2.43, 2.6, 2.71, 2.95], "Co": [2.61, 3.0, 3.1]}, "guest_Voronoi_volume_A3": 11.5, "largest_move_of_the_host_A": 0.4, "guest_Bader_charge_e": -0.83, "segregation_energy_eV": -0.81}}, {"form": "interstitial, 0.2 Å from the plane, towards the Ta", "such_places_per_nm2": 1.63, "r²SCAN": {"nearest_site_of_the_clean_cell_A": 1.71, "guest_to_neighbours_A": {"Ta": [2.05, 2.07, 2.11], "Si": [2.48, 2.56, 2.73, 3.09], "Co": [2.6, 2.87, 3.23]}, "guest_Voronoi_volume_A3": 11.6, "largest_move_of_the_host_A": 0.93, "guest_Bader_charge_e": -0.83, "segregation_energy_eV": -0.49}}], "lowest_form": {"segregation_energy_eV": {"r²SCAN": -1.15, "PBEsol": -0.97, "RPBE": -0.83}, "agreement": "The methods agree on the sign. In r²SCAN, PBEsol and RPBE the interface binds the guest. They span 0.32 eV, or 28% of the largest."}, "structure": {"about": "The lowest form at the interface, relaxed in r²SCAN, in Å, from the guest outwards. The interface is normal to z.", "cell": [[-7.517, 6.51, 0.0], [-11.276, -6.51, 0.0], [-0.964, 0.366, 21.66]], "atoms": "F 0.00 0.00 0.00; Ta -1.78 -1.01 -0.07; Ta 1.86 0.98 -0.04; Ta -1.00 2.08 -0.11; Ta 0.08 0.00 2.31; Ta 1.29 -2.02 -0.10; Si 1.04 1.04 -2.41; Si -0.68 -2.25 -2.10; Co 1.12 -1.17 -2.87; Si -2.53 1.06 -2.08; Ta -2.54 1.21 2.25; Ta 0.33 2.84 2.26; Ta -0.17 -2.86 2.28; Ta 2.67 -1.23 2.26; Co -0.81 1.95 -3.09; Si -0.83 -0.22 -3.64; Co -2.78 -1.22 -2.57; Ta -2.79 -1.65 2.34; Ta 1.69 3.68 -0.15; Ta 2.96 1.65 2.28; Ta -1.60 -3.77 -0.11; Ta -4.09 0.39 -0.18; Ta 4.14 -0.49 -0.10; Si 2.95 -2.16 -2.17; Co 3.00 2.09 -2.65; Si -0.77 3.91 -2.21; Si 3.04 -0.09 -3.59; Ta -3.61 3.18 -0.13; Ta -1.33 -0.81 4.59; Ta 1.00 -4.76 -0.02; Ta 1.50 0.81 4.59; Ta -4.18 -2.56 -0.01; Si 1.13 3.18 -3.62; Ta -0.86 4.91 0.02; Ta 4.36 2.52 -0.19; Si 1.12 -3.39 -3.57; Ta -1.11 2.01 4.57; Ta -2.27 4.03 2.28; Ta 1.26 -2.02 4.59; Co -0.75 -4.44 -2.63; Si 1.13 -1.19 -5.15; Si 4.93 0.95 -2.15; Si -2.71 3.13 -3.60; Si -2.65 -3.31 -3.55; Co -4.56 2.07 -2.59; Si -0.72 2.04 -5.29; Co 4.95 -1.24 -2.64; Si 3.10 4.35 -2.14; Si -4.94 -2.03 -2.28; Si -4.52 -0.07 -3.68; Ta -5.35 -0.40 2.26; Si -2.63 -1.21 -5.07; Ta -2.99 -4.52 2.31; Ta 3.16 4.49 2.24; Ta 5.50 0.37 2.29; Co 0.98 5.35 -2.51; Co -0.76 -0.15 -5.95; Ta -3.91 0.41 4.59; Ta -5.08 2.46 2.28; Ta -1.58 -3.69 4.60; Ta 1.74 3.66 4.59; Ta 4.06 -0.44 4.59; Ta 0.58 5.68 2.31; Si 3.02 2.05 -5.11; Si -2.74 -5.36 -2.12; Co 3.04 -0.10 -5.85; Ta -4.15 -2.45 4.59; Ta -3.68 3.24 4.63; Ta -6.65 -1.14 -0.18; Ta -0.87 4.85 4.61; Ta 4.32 2.44 4.58; Si -0.74 -4.46 -5.03; Co 1.18 3.16 -5.89; Si -6.40 0.76 -2.28; Si 4.81 3.13 -3.72; Co 1.13 -3.40 -5.83; Si 1.16 0.95 -6.68; Ta -5.58 -3.28 2.28; Ta 0.12 -0.01 6.94; Ta 6.88 1.15 -0.09; Si -4.51 2.05 -5.07; Si -0.74 -2.32 -6.67; Si 4.90 -1.21 -5.05; Co -2.65 3.13 -5.85; Co -2.60 -3.37 -5.81; Si -2.60 0.98 -6.75; Si 1.09 5.29 -5.03; Ta 0.34 2.77 6.83; Co -4.42 -0.10 -5.94; Ta -0.20 -2.80 6.85; Co -6.63 -1.12 -3.33; Ta -2.56 1.27 6.97; Co 6.68 2.24 -2.68; Si 3.00 -2.27 -6.60; Ta 2.69 -1.31 6.99; Si 6.74 -0.07 -3.55; Ta -2.73 -1.61 6.94; Ta 2.91 1.65 6.94; Si -0.75 4.23 -6.61; Ta -6.50 1.63 4.60; Ta -6.76 -1.22 4.57; Si -0.73 -0.13 -8.24; Ta -7.92 0.81 2.28; Co 4.91 3.08 -6.00; Si 4.91 0.93 -6.69; Si -4.43 -2.33 -6.72; Ta 6.90 1.20 4.61; Si -6.25 -1.27 -5.44; Ta -2.20 4.09 7.00; Si 3.03 4.19 -6.74; Ta -5.30 -0.49 6.83; Si 3.04 -0.09 -8.16; Si 6.76 2.08 -5.07; Ta 5.44 0.45 6.85; Si 1.17 3.10 -8.19; Ta -2.94 -4.56 6.99; Ta 3.08 4.53 6.97; Si 1.11 -3.36 -8.13; Co 6.78 -0.11 -5.80; Si -2.59 -5.55 -6.56; Ta 0.44 5.63 7.03; Ta -5.20 2.38 7.03; Si -1.54 0.03 8.95; Si -2.62 3.13 -8.13; Co 1.16 0.95 -9.01; Si -2.58 -3.35 -8.14; Si 2.10 0.20 8.97; Si -8.54 -0.03 -3.49; Si -6.38 0.97 -6.62; Ta -9.26 -0.07 -0.10; Co -0.73 -2.30 -9.00; Si -4.46 -0.16 -8.22; Ta -5.52 -3.27 6.94; Co -2.61 1.00 -9.11; Co 0.32 -1.03 9.55; Co 3.04 -2.25 -8.88; Si 0.61 -3.27 9.13; Co -1.52 2.33 9.36; Si 0.27 3.71 9.10; Co -0.77 4.17 -8.90; Si 1.18 -1.24 -9.75; Co 2.11 2.37 9.47; Si -0.67 2.03 -9.78; Co -8.23 -0.19 -5.71; Si 4.92 3.11 -8.27; Si -3.54 -3.05 8.97; Co -3.53 -0.88 9.47; Si -2.58 -1.23 -9.80; Si -3.61 3.36 8.96; Co 4.92 0.94 -9.01; Co 4.11 -0.88 9.42; Co -4.46 -2.32 -9.03; Si 4.10 3.28 8.95; Co -1.53 -4.13 9.42; Ta -9.32 -0.01 4.64; Si 0.27 1.26 10.37; Si 3.05 2.02 -9.79; Co 3.03 4.25 -9.09; Ta -7.84 0.84 7.00; Si 6.76 -0.10 -8.11; Si -5.37 0.46 9.10; Si -4.59 2.08 -9.40; Si -1.62 -2.02 10.39; Co -2.57 -5.51 -8.84; Si -0.69 -4.47 -9.73; Si 1.06 5.34 -9.39; Si -3.28 1.22 10.34; Si 2.21 -1.91 10.53; Si 4.94 -1.22 -9.73; Co -6.42 0.90 -8.90; Si 6.24 -0.01 9.13; Si 4.02 1.24 10.39; Co 5.96 2.23 9.55; Si 2.36 4.47 10.34; Si -8.25 -0.13 -8.06; Si -1.63 4.50 10.50; Co 0.45 5.61 10.14; Co -5.19 2.35 10.14; Si -6.31 -1.23 -9.78; Co -7.16 -0.92 9.36; Si -5.37 -2.00 10.37; Si 6.84 2.00 -9.74; Si -3.42 -5.17 10.53; Si -7.27 1.24 10.50; Si -9.25 0.10 8.96"}, "run_times": ["relaxations with the learned potential PET-MAD, which propose the guest's sites, 2 runs (96 to 184 atoms): 121 to 855 s each on 16 vCPUs (AMD EPYC).", "r²SCAN relaxation, 7 runs (96 to 97 atoms): 46 to 397 s each on 8 vCPUs (AMD EPYC, Intel Xeon).", "r²SCAN single point, with a search for lower electronic states, in the DFT code, 5 runs (96 to 97 atoms): 453 to 633 s each on 8 vCPUs (AMD EPYC, Intel Xeon).", "PBEsol stresses of the perfect crystal, for its lattice, in the DFT code (3 atoms): 6 s on 16 vCPUs (AMD EPYC).", "PBEsol single point, with a search for lower electronic states, in the DFT code, 2 runs (96 to 97 atoms): 263 to 292 s each on 8 vCPUs (AMD EPYC).", "RPBE stresses of the perfect crystal, for its lattice, in the DFT code (3 atoms): 6 s on 16 vCPUs (AMD EPYC).", "RPBE single point, with a search for lower electronic states, in the DFT code, 2 runs (96 to 97 atoms): 343 to 434 s each on 8 vCPUs (AMD EPYC).", "r²SCAN relaxation, 2 runs (184 to 325 atoms): 18 to 20 s each on one H100.", "r²SCAN relaxation, 10 runs (184 to 185 atoms): 429 to 1,641 s each on 16 vCPUs (AMD EPYC, Intel Xeon).", "r²SCAN single point, with a search for lower electronic states, in the DFT code, 3 runs (184 to 325 atoms): 77 to 104 s each on one H100.", "r²SCAN single point, with a search for lower electronic states, in the DFT code, 5 runs (185 atoms): 2,906 to 4,145 s each on 16 vCPUs (Intel Xeon).", "PBEsol single point, with a search for lower electronic states, in the DFT code, 2 runs (184 to 185 atoms): 38 to 39 s each on one H100.", "RPBE single point, with a search for lower electronic states, in the DFT code, 2 runs (184 to 185 atoms): 41 to 46 s each on one H100."]}